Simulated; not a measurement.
{"formula": "AgTa(AsO4)2", "space_group": "P-3m1", "property": "effective masses", "method": {"name": "r²SCAN without spin–orbit coupling or phonons, as the bare bands' conductivity masses, averaged over each edge's carriers at 300 K", "program": "The DFT code and BoltzTraP2 26.3.1", "known_error": "We have no test on bands as narrow as its holes', whose masses depend strongly on the functional, and whose real carriers often hop as small polarons, while in our tests the electrons' masses of 12 semiconductors were 8% off HSE06's."}, "notes": ["A carrier's mass is the harmonic mean over directions.", "The distance to the next band is the least at one k-point, among the states within 0.1 eV of the edge.", "Spin–orbit coupling on its heavy atoms can change the masses markedly.", "The remaining notes are on the crystal's structure and ground state.", "r²SCAN puts Cu's and Ag's filled d levels too high, so such a compound's gap is typically 0.8 to 1.5 eV too narrow, and can close.", "With spin–orbit coupling a gap in r²SCAN is usually too narrow, so it needn't be nearer the real one than the gap without."], "values": {"electron_mass_mₑ": 0.8, "electron_masses_by_direction_mₑ": {"in the ab plane": 0.57, "along c": 4.3}, "electron_density_of_states_mass_mₑ": 1.0, "effective_density_of_conduction_states_at_300_K_per_cm3": 2.6e+19, "conduction_bottom_at": "A", "distance_to_the_next_conduction_band_eV": 0.3, "hole_mass_mₑ": 3.8, "hole_masses_by_direction_mₑ": {"in the ab plane": 2.9, "along c": 10}, "hole_density_of_states_mass_mₑ": 8.7, "effective_density_of_valence_states_at_300_K_per_cm3": 6.5e+20, "valence_top_at": "L", "distance_to_the_next_valence_band_eV": 0.0}, "structure": {"cell": {"a": 5.405, "c": 6.601}, "sites": [["Ag", "1a", 0, 0, 0], ["Ta", "1b", 0, 0, 0.5], ["As", "2d", "1/3", "2/3", 0.2171], ["O", "2d", "1/3", "2/3", 0.971], ["O", "6i", 0.1675, 0.8325, 0.3228]], "relaxed_in": "r²SCAN", "starting_structure": "a calculated one from the Alexandria database"}, "ground_state": {"method": "r²SCAN", "program": "dft", "energy_above_hull_meV_per_atom": 75, "magnetic_order": "none"}, "run_times": {"this_property": ["r²SCAN single point with band energies, 2 runs (12 atoms, 72 k-points): 10 s (bands at 55 k-points) and 11 s (bands at 75 k-points) on 4 vCPUs (AMD EPYC).", "r²SCAN single point with band energies, 3 runs (12 atoms, 72 k-points): from 9 s (bands at 283 k-points) to 12 s (bands at 320 k-points) on 16 vCPUs, summing to 32 s.", "BoltzTraP2, band interpolation and Boltzmann transport (12 atoms, 8 bands, 373 irreducible k-points): 12 s on 4 vCPUs (AMD EPYC).", "Together these used 11 vCPU-minutes."]}}